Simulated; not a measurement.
{"formula": "CoGa4Al", "space_group": "I4/mcm", "property": "plasma frequency and Fermi velocity", "method": {"name": "r²SCAN", "program": "The DFT code and BoltzTraP2 26.3.1", "known_error": "In our tests on 28 metals, its plasma frequencies missed the measured ones by 13% in the median and were mostly too high, most of all in the magnets Fe and FeSn, at 1.7 and 2.6 times the measured."}, "notes": ["BoltzTraP2 interpolated the bands from 1800 irreducible k-points. The sums over the Fermi surface are at 300 K, without spin–orbit coupling. The plasma frequency is Drude's, unscreened. All electrons are taken to have one mean free path λ, which isn't calculated. Correlations that make electrons heavier are left out.", "The remaining notes are on the crystal's structure and ground state.", "r²SCAN puts the magnetic metals Cr, Fe and Co too low in energy beside many of their compounds, so one that has been made can seem unstable, most of all where that element is among its competing phases."], "values": {"plasma_frequency_eV": 2.9, "rms_fermi_velocity_1e5_m_per_s": 3.61, "resistivity_times_mean_free_path_1e-16_ohm_m2": 22.8, "lowest_plasma_frequency_eV": 2.76, "highest_plasma_frequency_eV": 3.17, "resistivity_times_mean_free_path_along_best_axis_1e-16_ohm_m2": 19.1, "resistivity_times_mean_free_path_along_worst_axis_1e-16_ohm_m2": 25.2}, "structure": {"cell": {"a": 6.283, "c": 9.33}, "sites": [["Co", "4a", 0, 0, 0.25], ["Ga", "16l", 0.1554, 0.6554, 0.1441], ["Al", "4c", 0, 0, 0]], "relaxed_in": "r²SCAN", "starting_structure": "a calculated one from the Alexandria database"}, "ground_state": {"method": "r²SCAN", "program": "dft", "energy_above_hull_meV_per_atom": 36, "magnetic_order": "none"}, "notes_on_the_results": {"notes": ["The plasma frequency is 2.76 eV in the ab plane and 3.17 along c, with a root mean square of 2.90. On their own k-mesh, these sums have 0.38 states per eV and atom at the Fermi level.", "The resistivity times λ is 25.2 × 10⁻¹⁶ Ω m² in the ab plane and 19.1 along c, with a harmonic mean of 22.8."]}, "run_times": {"this_property": ["r²SCAN single point with band energies (12 atoms, 245 k-points, bands at 50 k-points): 14 s on 4 vCPUs (AMD EPYC).", "r²SCAN single point with band energies, 8 runs (12 atoms, 245 k-points): from 10 s (bands at 114 k-points) to 44 s (bands at 1,800 k-points) on 16 vCPUs (AMD EPYC), summing to 2.6 min.", "BoltzTraP2, band interpolation and Boltzmann transport, 5 runs (12 atoms): from 5 s (4 bands, 288 irreducible k-points) to 29 s (4 bands, 1,800 irreducible k-points) on 4 vCPUs (AMD EPYC), summing to 53 s.", "Together these used 46 vCPU-minutes."]}}